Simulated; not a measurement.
{"formula": "Sc3Se", "space_group": "Pnma", "property": "relaxed structure and formation energy", "method": {"name": "r²SCAN", "program": "dft", "known_error": "On compounds other than oxides and halides in our tests, it missed measured formation enthalpies by 0.06 eV per atom and volumes by 1.6% on average. Its competing phases and elements may have used any of our builds. Put on one zero, their energies agreed within 0.13 meV per atom in nine of ten, but about one magnetic run in fifty ended in another state."}, "notes": ["A learned potential took the relaxation's first steps, and DFT finished it. No distortion of lower symmetry was looked for, except any that an order of spins or orbitals brings, so the crystal may be unstable against one.", "The hull is built from a list of measured and predicted phases of these elements, in the same method. Most of those were relaxed by a learned potential and then loosely by DFT, which in a few left the potential's cell as it was.", "In our tests the cohesive energies of 22 transition metals missed by 0.4 eV per atom on average, and a compound carries its elements' errors in proportion.", "A label such as Sc1 counts that element's sites, in the structure's order.", "The formation energy is relative to hcp Sc (ferromagnetic in r²SCAN, unlike the real metal; the moments lower that metal by about 40 meV per Sc atom) and trigonal Se."], "caution": "Some of these results are doubtful; see the notes after them.", "values": {"formation_energy_eV_per_atom": -0.894, "energy_above_hull_meV_per_atom": 24, "cohesive_energy_eV_per_atom": 4.55, "band_gap_eV": 0.0, "states_at_fermi_level_per_eV_per_atom": 0.27, "unenhanced_sommerfeld_coefficient_mJ_per_K2_per_mol_of_atoms": 0.64, "density_g_per_cm3": 4.06, "volume_Å3_per_atom": 21.87, "magnetic_order": "antiferromagnetic", "kind_of_order_is_decided_in_this_method": true, "net_moment_μB_per_formula_unit": 0.0, "dimensions_of_bonding": 3, "is_polar": false, "nearest_neighbours_Å": {"Sc–Se": 2.71}, "neighbours": {"Sc1": "2 Se at 2.71 and 2.72 Å (146° apart) and 10 Sc at 3.20 to 3.51 Å", "Sc2": "3 Se (1 at 2.74, 1 at 2.81 and 1 at 2.93 Å) and 10 Sc at 3.10 to 3.60 Å", "Se": "8 Sc at 2.71 to 2.93 Å"}, "lowest_mixture_of_other_formulas": [{"formula": "ScSe", "space_group": "P6_3/mmc", "share_of_atoms": 0.5, "formation_energy_eV_per_atom": -1.836, "structure_is_by_analogy": true}, {"formula": "Sc", "share_of_atoms": 0.5}], "energy_above_that_mixture_meV_per_atom": 24}, "structure": {"cell": {"a": 6.578, "b": 8.743, "c": 6.086}, "sites": [["Sc", "4c", 0.0207, 0.25, 0.1684], ["Sc", "8d", 0.1925, 0.0477, 0.6304], ["Se", "4c", 0.3647, 0.25, 0.9196]], "relaxed_in": "r²SCAN", "before_relaxation": {"source": "a calculated one from the Alexandria database", "space_group": "Pnma", "cell": {"a": 6.621, "b": 8.76, "c": 6.002}, "sites": [["Sc", "4c", 0.0227, 0.25, 0.1614], ["Sc", "8d", 0.1943, 0.0451, 0.6294], ["Se", "4c", 0.372, 0.25, 0.9145]]}}, "notes_on_the_results": {"notes": ["The states at the Fermi level are averaged over about 0.1 eV. Its bands overlap so little that this average may be what gives it most of them, so they and the Sommerfeld coefficient are only rough.", "Through its 2 Se, Sc1 shares corners with 14 Sc (Sc–Se–Sc 69 to 139°). Through its 3 Se, Sc2 shares edges with 2 Sc, and corners with 17 Sc (Sc–Se–Sc 69 to 143°).", "The ScSe in the mixture lies 33 meV per atom below a measured form, which is in space group Fm-3m (COD 1537916).", "Another structure of this formula, one from Alexandria in space group Cmcm, lies 2 meV per atom above the crystal, which counts as a tie, and its volume is about 3% smaller.", "DFT often gives a metal weak moments that the real one lacks, so this one's may not be real.", "It has no gap, as the valence and conduction bands overlap, by at least 0.16 eV."]}, "run_times": {"relaxation_and_ground_state": ["The learned potential PET-MAD, first guess at the structure, which DFT may not use (16 atoms): 15 s on 4 vCPUs (AMD EPYC).", "r²SCAN single point, 2 runs (16 atoms): 25 s (144 k-points, light settings) and 29 s (24 k-points, spin-polarised) on 4 vCPUs (AMD EPYC).", "r²SCAN single point, 16 runs (spin-polarised): from 20 s (16 atoms, 144 k-points, light settings) to 95 s (32 atoms, 72 k-points, light settings) on 16 vCPUs (AMD EPYC), summing to 14 min.", "r²SCAN relaxation, 2 runs (16 atoms, spin-polarised): 73 s (120 k-points, 7 steps) and 97 s (240 k-points, 6 steps) on 16 vCPUs (AMD EPYC).", "r²SCAN single point with band energies, 3 runs (16 atoms, 240 k-points, spin-polarised): from 44 s (bands at 11 k-points) to 64 s (bands at 204 k-points) on 16 vCPUs (AMD EPYC), summing to 2.6 min.", "Together these used 5.2 vCPU-hours."]}}